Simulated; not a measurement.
{"formula": "LiB3O5", "space_group": "Pna2_1", "property": "relaxed structure and ground state", "method": {"name": "r²SCAN", "program": "dft", "in_general": "The crystal is relaxed with density functional theory in a plane-wave PAW code, using r²SCAN, a meta-GGA functional, with spin. DFT starts from a learned potential's guess (PET-MAD or PET-OMat) where that lies near the starting structure, and from the starting structure too where the guess goes far. A few collinear magnetic orders are tried wherever a moment survives, and the relaxation keeps the starting symmetry unless such an order lowers it. All this is at 0 K, for perfectly ordered crystals, without zero-point energy, spin–orbit coupling, a Hubbard U or long-range dispersion forces."}, "values": {"volume_Å3_per_atom": 8.88, "density_g_per_cm3": 2.48, "formation_energy_eV_per_atom": -2.587, "cohesive_energy_eV_per_atom": 6.4, "band_gap_eV": 7.16, "least_direct_gap_eV": 7.16, "magnetic_order": "none"}, "structure": {"cell": {"a": 8.384, "b": 7.346, "c": 5.188}, "sites": [["Li", "4a", 0.0826, 0.0684, 0], ["B", "4a", 0.0093, 0.6647, 0.1367], ["B", "4a", 0.1576, 0.7486, 0.7589], ["B", "4a", 0.1949, 0.4422, 0.9405], ["O", "4a", 0.0589, 0.7986, 0.9628], ["O", "4a", 0.0853, 0.5032, 0.141], ["O", "4a", 0.1164, 0.2941, 0.7932], ["O", "4a", 0.1601, 0.8733, 0.5635], ["O", "4a", 0.2405, 0.5901, 0.7595]], "relaxed_in": "r²SCAN", "starting_structure": "a measured one from the Crystallography Open Database", "before_relaxation": {"space_group": "Pna2_1", "cell": {"a": 8.444, "b": 7.378, "c": 5.142}, "sites": [["Li", "4a", 0.0872, 0.0667, 0], ["B", "4a", 0.0097, 0.6643, 0.1448], ["B", "4a", 0.1571, 0.7485, 0.7651], ["B", "4a", 0.1943, 0.4432, 0.9481], ["O", "4a", 0.0581, 0.7978, 0.9694], ["O", "4a", 0.0865, 0.5044, 0.152], ["O", "4a", 0.1161, 0.2954, 0.8008], ["O", "4a", 0.1613, 0.8748, 0.5707], ["O", "4a", 0.2388, 0.5903, 0.7646]]}}, "measured": ["Measured at 293 K: a = 8.444 Å, b = 7.378 Å and c = 5.142 Å (Acta Crystallographica B, 1997; COD 2101954). The relaxed volume is 0.3% smaller. In the measured cell, the relaxed fractional coordinates put every atom within 0.06 Å of its measured place."], "notes_on_the_results": {"notes": ["Relaxed LiB₃O₅: space group Pna2_1, 36 atoms in the primitive cell, 8.88 Å³ per atom, 2.48 g/cm³", "Neighbours: Li has 4 O at 1.99 to 2.11 Å [LiO₄, with angles of 93 to 142°; 1 more O at 2.76 Å]. B1 and B2 have 3 O at 1.35 to 1.40 Å. B3 has 4 O (2 at 1.46, 1 at 1.48 and 1 at 1.49 Å). O1, O3, O4 and O5 have 2 B at 1.36 to 1.49 Å (119 to 125° apart) and 1 Li at 1.99 to 2.11 Å. O2 has 2 B at 1.35 and 1.46 Å (124° apart). The shortest Li–Li distance is 3.11 Å.", "Formation energy: −2.587 eV per atom, from bcc Li (space group Im-3m), α-rhombohedral B (space group R-3m) and O₂ molecules.", "Cohesive energy: 6.40 eV per atom, from free atoms. The elements' own are Li 1.58, B 6.19, O 2.84.", "Magnetism: no moments survive from a start with parallel spins.", "Band gap (r²SCAN): 7.16 eV, direct, at Γ."]}, "run_times": {"this_calculation": ["The learned potential PET-MAD, first guess at the structure, which DFT may not use (36 atoms): 16 s on 4 vCPUs (Intel Xeon).", "r²SCAN single point, 2 runs (36 atoms): 44 s (120 k-points) and 54 s (45 k-points, spin-polarised) on 4 vCPUs (Intel Xeon 6975P-C).", "r²SCAN relaxation (36 atoms, 45 k-points, 6 steps): 23 s on 16 vCPUs (AMD EPYC).", "r²SCAN single point with band energies, 2 runs (36 atoms, 45 k-points): 6 s (bands at 9 k-points) and 19 s (bands at 64 k-points) on 16 vCPUs (AMD EPYC).", "Together these used 20 vCPU-minutes."]}}